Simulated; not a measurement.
{"formula": "Ca2Cu4AuGe3", "space_group": "P-4m2", "property": "Bader charges", "method": {"name": "r²SCAN, with Bader's analysis of the density", "program": "our DFT code", "known_error": "In our tests on over 100 crystals, our DFT code's and VASP's mean charges of an element differed by 0.01 e in the median, and by about 0.3 e at most, in perchlorates, where our DFT code's match a calculation with all the electrons."}, "notes": ["Sites are numbered by element in the order of the structure's list, and are given only where an element's atoms differ by 0.05 e or more.", "A Bader charge is not an oxidation state: in a salt it's usually smaller, and in an alloy it also counts how the atoms share the space.", "Our own script averages the atoms' charges, and gives any maximum of the density on a bond between two like atoms of a non-metal or metalloid to those atoms.", "Electrons between the atoms, as in an electride, count as an atom's unless the density has a maximum there.", "The values leave out spin–orbit coupling."], "values": {"mean_charges_e": {"Ca": 1.43, "Cu": -0.19, "Au": -0.73, "Ge": -0.45}, "charges_of_unlike_sites_e": {"Ge1": -0.21, "Ge2": -0.57}, "mean_basin_volumes_Å3": {"Ca": 13.7, "Cu": 15.6, "Au": 23.3, "Ge": 21.0}}, "structure": {"cell": {"a": 4.159, "c": 10.167}, "sites": [["Ca", "2g", 0, 0.5, 0.2432], ["Cu", "1a", 0, 0, 0], ["Cu", "1b", 0.5, 0.5, 0], ["Cu", "2g", 0, 0.5, 0.6411], ["Au", "1c", 0.5, 0.5, 0.5], ["Ge", "1d", 0, 0, 0.5], ["Ge", "2g", 0, 0.5, 0.8726]], "relaxed_in": "r²SCAN", "starting_structure": "a calculated one from the Alexandria database"}, "ground_state": {"method": "r²SCAN", "program": "our DFT code", "energy_above_hull_meV_per_atom": 78, "magnetic_order": "none"}, "run_times": {"this_property": ["Our DFT code, r²SCAN single point with Bader charges (10 atoms, 486 k-points): 72 s on 4 vCPUs (Intel Xeon)."]}}